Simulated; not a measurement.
{"formula": "ZnInSb2", "space_group": "I-42d", "property": "optical response and colour of a metal", "method": {"name": "r²SCAN+rVV10", "program": "dft", "known_error": "In our tests on 21 metals, its reflectance near 633 nm missed the measured one by 4 percentage points in the median, but by 19 to 28 in copper, TiN and AuAl₂, and in an earlier test by 38 in VN."}, "notes": ["The spectrum is that of independent particles, without local fields or spin–orbit coupling. The free electrons' damping isn't calculated, but taken as 0.1 eV. The transitions between bands are smeared by 0.1 eV, and their lifetimes, which would smooth peaks and dips, are left out.", "A reflectance is a flat surface's at normal incidence, and the colour is that of its mirror reflection in daylight. They and ε are means over polarisations. The film is free-standing and has that mean ε, and the sunlight is AM1.5G. The sphere is far smaller than the wavelength, and a value for a range is a mean over photon energy. The dip is the lowest clear local minimum from 390 to 750 nm, and its place is only rough.", "The lowest plasmon is taken as the first energy at which ε₁ rises through zero with an ε₂ under 2, or under 5 if that zero is sharp. The strongest peak of energy loss can lie far higher. Over 8 eV ε₁ often grazes zero, so the plasmon can be many eV wide, and another zero could have counted. Its energy hasn't been tested against measurement."], "structure": {"cell": {"a": 6.223, "c": 12.675}, "sites": [["Zn", "4a", 0, 0, 0], ["In", "4b", 0, 0, 0.5], ["Sb", "8d", 0.2214, 0.25, 0.125]], "relaxed_in": "r²SCAN+rVV10", "starting_structure": "a calculated one from the Alexandria database"}, "values": {"unscreened_plasma_energy_of_free_electrons_eV": 4.35, "polarisation_of_plasmon_and_onset": "none, as they are those of the mean ε", "lowest_plasmon_eV": 13.44, "interband_onset_eV": null, "reflectance_percent": {"450 nm": 30, "550 nm": 26, "633 nm": 15, "650 nm": 14}, "permittivity_at_633_nm": {"ε1": 3.7, "ε2": 2.4}, "dip_in_reflectance": {"wavelength_nm": 650, "reflectance_percent": 14}, "interband_ε2": {"0.5 eV": 6.5, "0.75 eV": 6.0, "1 eV": 9.2, "1.25 eV": 8.6, "1.5 eV": 5.2, "2 eV": 2.2, "3 eV": 6.5, "5 eV": 8.9}, "colour_CIELAB": {"L*": 56, "a*": -8, "b*": -9, "C*": 12}, "sunlight_absorbed_by_an_opaque_piece_percent": 57, "daylight_through_a_10_nm_film_percent": 62, "width_of_hyperbolic_range_eV": 0.0, "absorption_of_a_small_sphere_in_water_um2_per_um3": {"400 to 700 nm": 10, "700 to 1350 nm": 19}, "mean_interband_ε2_from_800_to_2500_nm": 7.2}, "ground_state": {"method": "r²SCAN+rVV10", "program": "dft", "energy_above_hull_meV_per_atom": 92, "magnetic_order": "none"}, "notes_on_the_results": {"notes": ["The free electrons' plasma energy is 4.35 eV (4.3 across c and 4.4 along c). The mean ε₁ first rises through zero at 1.73 eV, but with an ε₂ of 3.4 that is too damped to count as a plasmon. With such a loss a zero counts only if its width is under a fifth of its energy, and this one's width is 0.43 eV. The lowest zero that is sharp, or has little loss, is the plasmon at 13.44 eV.", "Up to 8 eV, the mean ε₂ of the transitions between bands has local peaks of 9.4 at 1.1 eV and 25 at 3.9 eV. It is already over 1 at 0.3 eV, the lowest energy that is looked at, so no onset is given. A clear window, in which it stays under 1 just above the plasmon, is looked for only where the plasmon lies under 5 eV.", "Between 0.5 and 5 eV, a small sphere of it in water absorbs with its most prominent peak at 1.60 eV, where its cross-section for each volume is 34 μm² per μm³ and ε is −1.4 + 3.6i for the polarisation that absorbs most. By 5 eV that cross-section has risen further, to 60. The sphere's plasmon needs ε₁ near −3.5 and a small ε₂.", "From 1.69 eV to 1.74 eV, ε₁ is negative for one polarisation and positive for another. But to count as hyperbolic it has to be larger in size than ε₂ in both, and no such range is 0.05 eV wide. Within that stretch it comes nearest at 1.71 eV, where ε is −0.56 + 3.7i across c and 0.36 + 3.0i along c."]}, "run_times": {"this_property": ["r²SCAN+rVV10 single point with independent-particle optics (8 atoms, 245 k-points, 123 bands, k·p interpolation between the k-points): 3.0 min on 4 vCPUs (Intel Xeon)."]}}